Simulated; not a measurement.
{"formula": "Ca2AgCoF8", "space_group": "Cmmm", "property": "electric field gradients and quadrupole couplings", "method": {"name": "r²SCAN+U (U = 2.3 eV on Co)", "program": "dft", "known_error": "In our tests on 74 crystals, none a known magnet or with a U, 83 quadrupole couplings lay typically 10% from the measured ones, but small ones can be far off, and in four salts with nearly degenerate d orbitals Fe's Mössbauer splittings were mostly 1.6 to 3 times too large."}, "notes": ["The gradients are for atoms at rest. Vzz is the tensor's principal value of largest size. A coupling is the size of eQVzz/h, for the isotope's tabulated quadrupole moment Q (Stone, IAEA, INDC(NDS)-0833, 2021). A site's number counts its element's sites in the structure's order.", "The gradients are those of the magnetic state, whose order, uneven filling of the orbitals or slight distortion can give a site a gradient or an asymmetry that the structure's symmetry forbids. Where it makes a site's atoms differ, the largest is given. An NQR line leaves out the hyperfine field of that order, which would split it.", "The remaining notes are on the crystal's structure and ground state.", "r²SCAN+U can choose the wrong magnetic order, or give one to a crystal that really has none."], "caution": "Some of these results are doubtful; see the notes after them.", "values": {"sites": {"Ag": {"Vzz_1e21_V_per_m2": 4.6, "asymmetry": 0.41}, "Ca": {"Vzz_1e21_V_per_m2": 2.12, "asymmetry": 0.53, "isotope": "43Ca", "quadrupole_coupling_size_MHz": 2.09, "highest_NQR_line_MHz": 0.435}, "Co": {"Vzz_1e21_V_per_m2": 14.0, "asymmetry": 0.76, "Vzz_axis": "along b", "isotope": "59Co", "quadrupole_coupling_size_MHz": 142, "highest_NQR_line_MHz": 28.6}, "F1": {"Vzz_1e21_V_per_m2": 6.77, "asymmetry": 0.27}, "F2": {"Vzz_1e21_V_per_m2": 6.37, "asymmetry": 0.32}, "F3": {"Vzz_1e21_V_per_m2": 5.83, "asymmetry": 0.95}}}, "structure": {"cell": {"a": 6.942, "b": 7.083, "c": 7.07}, "sites": [["Ag", "2a", 0, 0, 0], ["Ca", "4l", 0, 0.5, 0.2572], ["Co", "2d", 0, 0, 0.5], ["F", "4g", 0.3076, 0, 0], ["F", "4h", 0.2882, 0, 0.5], ["F", "8n", 0, 0.1851, 0.2925]], "relaxed_in": "r²SCAN+U (U = 2.3 eV on Co)", "starting_structure": "a calculated one from the Alexandria database"}, "ground_state": {"method": "r²SCAN+U", "program": "dft", "energy_above_hull_meV_per_atom": 58, "magnetic_order": "ferromagnetic", "kind_of_order_is_decided_in_this_method": false}, "notes_on_the_results": {"notes": ["By Löwdin's projections, Co's d orbitals hold 6.90 electrons, and dxy + dx²−y² − (dxz + dyz)/2 − dz² is +0.43, with z along the axis of Vzz. These counts move charge from anions to cations, so they compare only between sites with like neighbours, and to about 0.03 electron. A positive imbalance makes Vzz more positive, but uneven p orbitals, which aren't counted, often outweigh it.", "At Ag, Ca, F1, F2 and F3, a coarser mesh of k-points may change the gradient by up to a quarter, or by 0.04 × 10²¹ V/m² where it is small.", "Where the asymmetry is near 1, Vzz's sign and axis say little.", "The remaining notes are on the crystal's structure and ground state.", "The magnetic order is undecided, since the lowest states are too close to rank with confidence.", "The electrons with a U may settle in several states, and this is the lowest that a search found in this cell.", "The crystal comes out as a metal with its U, which suits insulators: a U favours moments, and an order of charges or orbitals that would open a gap can be missed."]}, "run_times": {"this_property": ["r²SCAN+U single point with electric field gradients, 2 runs (12 atoms, spin-polarised): 39 s (500 k-points) and 79 s (1,134 k-points) on 16 vCPUs (AMD EPYC).", "r²SCAN+U single point (12 atoms, 500 k-points, spin-polarised): 46 s on 16 vCPUs (AMD EPYC).", "Together these used 44 vCPU-minutes."]}}